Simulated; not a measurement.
{"formula": "LaRh2GeSb", "space_group": "P4/nmm", "property": "Bader charges", "method": {"name": "r²SCAN, with Bader's analysis of the density", "program": "our DFT code", "known_error": "In our tests on over 100 crystals, our DFT code's and VASP's mean charges of an element differed by 0.01 e in the median, and by about 0.3 e at most, in perchlorates, where our DFT code's match a calculation with all the electrons."}, "notes": ["Sites are numbered by element in the order of the structure's list, and are given only where an element's atoms differ by 0.05 e or more.", "A Bader charge is not an oxidation state: in a salt it's usually smaller, and in an alloy it also counts how the atoms share the space.", "Our own script averages the atoms' charges, and gives any maximum of the density on a bond between two like atoms of a non-metal or metalloid to those atoms.", "Electrons between the atoms, as in an electride, count as an atom's unless the density has a maximum there.", "The values leave out spin–orbit coupling."], "values": {"mean_charges_e": {"La": 1.58, "Rh": -0.78, "Ge": 0.0, "Sb": -0.01}, "charges_of_unlike_sites_e": {"Rh1": -0.6, "Rh2": -0.96}, "mean_basin_volumes_Å3": {"La": 21.5, "Rh": 20.3, "Ge": 16.5, "Sb": 22.2}}, "structure": {"origin_choice": 2, "cell": {"a": 4.388, "c": 10.473}, "sites": [["La", "2c", 0.25, 0.25, 0.2691], ["Rh", "2a", 0.75, 0.25, 0], ["Rh", "2c", 0.25, 0.25, 0.6126], ["Ge", "2b", 0.75, 0.25, 0.5], ["Sb", "2c", 0.25, 0.25, 0.8605]], "relaxed_in": "r²SCAN", "starting_structure": "a calculated one from the Open Quantum Materials Database"}, "ground_state": {"method": "r²SCAN", "program": "our DFT code", "energy_above_hull_meV_per_atom": 19, "magnetic_order": "none"}, "run_times": {"this_property": ["Our DFT code, r²SCAN single point with Bader charges (10 atoms, 432 k-points): 36 s on 4 vCPUs (AMD EPYC)."]}}